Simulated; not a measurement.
{"formula": "CeAg3Cl7", "space_group": "Cm", "property": "refractive index and optical absorption", "method": {"name": "r²SCAN+rVV10 by independent particles, moved to HSE06's gap, without excitons, local fields, phonons or spin–orbit coupling", "program": "dft", "known_error": "In our tests on 54 crystals with direct gaps over 1.2 eV, it missed the refractive index measured below the gap by 3% on average, while Abbe numbers were about a quarter too high, and absorption near the edge was often only half the measured."}, "notes": ["The onsets share the error of HSE06's gap. In our three tests on gaps that end in an empty f level, HSE06 without spin–orbit coupling lay 0 to 1.1 eV above the measured optical gap.", "Coordinates of k are in the reciprocal axes of the conventional cell.", "The remaining notes are on the crystal's structure and ground state.", "r²SCAN+rVV10 puts Cu's and Ag's filled d levels too high, so such a compound's gap is typically 1 to 2 eV too narrow, and can close."], "caution": "Some of these results are doubtful; see the notes after them.", "structure": {"cell": {"a": 12.904, "b": 7.738, "c": 9.322, "beta": 141.87}, "sites": [["Ag", "2a", 0, 0, 0], ["Ag", "4b", 0.0686, 0.3095, 0.7034], ["Ce", "2a", 0.6164, 0, 0.2247], ["Cl", "2a", 0.4448, 0, 0.7817], ["Cl", "2a", 0.6349, 0, 0.5359], ["Cl", "2a", 0.9712, 0, 0.688], ["Cl", "4b", 0.2592, 0.2303, 0.2512], ["Cl", "4b", 0.3879, 0.2447, 1.0427]], "relaxed_in": "r²SCAN+rVV10", "starting_structure": "a calculated one from the Alexandria database"}, "values": {"refractive_index_at_long_wavelengths": 2.21, "electronic_permittivity": 4.89, "refractive_index_at_589_nm": 2.32, "refractive_index_at_589_nm_by_polarisation": {"along b": 1.93, "perpendicular to the bc plane": 2.26, "along c": 2.72}, "birefringence_at_long_wavelengths": 0.073, "birefringence_at_589_nm": 0.791, "abbe_number": null, "onset_of_direct_absorption_at_1_per_μm_eV": 1.47, "onset_above_band_gap_eV": 0.12, "onset_of_direct_absorption_at_10_per_μm_eV": 1.63, "direct_absorption_at_589_nm_per_μm": 15, "efficiency_of_an_ideal_solar_cell_0.5_μm_thick_by_direct_absorption_percent": 29.8}, "ground_state": {"method": "r²SCAN+rVV10", "program": "dft", "energy_above_hull_meV_per_atom": 61, "magnetic_order": "none"}, "notes_on_the_results": {"notes": ["Every transition is moved up by 0.99 eV, which makes the least direct gap 1.40 eV, as in HSE06. The band gap in HSE06 is 1.35 eV, and without phonons nothing is absorbed between the two.", "The transition across r²SCAN+rVV10's least direct gap, at the zone-boundary point k = (0, 0, 0.5), is forbidden or nearly so: its Kane energy 2|p|²/m is under 0.01 eV. No transition at that point up to 3.0 eV higher has a mean Kane energy of 1 eV.", "Some polarisation reaches 1 per μm at 1.44 eV, and at 1.55 eV all of them do, a spread of 0.12 eV. The first polarisation lies along b and the last along c, 90° apart.", "Up to 8 eV, the mean ε₂, smoothed by 0.1 eV, has peaks of 3.8 at 2.5 eV and 2.1 at 6.3 eV.", "Light of 589 nm lies above the direct gap, so the index there is the real part of a complex one, which we haven't tested and which can change fast with the wavelength. The mean index doesn't rise from 656 nm to 486, where it is 2.41 and 1.77, so it has no Abbe number.", "Sunlight (AM1.5G) offers 34.5 mA/cm² above the band gap of 1.35 eV, of which a film 500 nm thick on a mirror, with no reflection at its front, absorbs 30.7. With only the radiative loss of a perfect absorber with that gap, a film's efficiency would be 29.8%. That is as uncertain as the absorption near the edge.", "The shift exceeds the gap that it corrects, so the strength of the absorption near the edge is uncertain. r²SCAN+rVV10 misplaces the f levels of Ce, so the transitions from or to them are unreliable.", "Spin–orbit coupling, which is left out, narrows the least direct gap by 0.16 eV, and may move the onsets by as much.", "The remaining notes are on the crystal's structure and ground state.", "The crystal's relaxation moved far from the starting structure."]}, "run_times": {"this_property": ["HSE06 single point with band energies (11 atoms, 60 k-points, bands at 4 k-points): 2.1 min on 16 vCPUs (AMD EPYC).", "r²SCAN+rVV10 single point with independent-particle optics (11 atoms, 5×5×5 k-mesh, 124 bands, k·p interpolation between the k-points): 50 s on 16 vCPUs (Intel Xeon).", "r²SCAN+rVV10 single point with independent-particle optics (11 atoms, 5×5×5 k-mesh, 1 k-point for the optics, 27 empty bands): 63 s on 16 vCPUs (Intel Xeon).", "Together these used 65 vCPU-minutes."]}}